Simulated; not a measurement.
{"formula": "CuCo2S4", "space_group": "Fd-3m", "property": "plasma frequency and Fermi velocity", "method": {"name": "r²SCAN", "program": "The DFT code and BoltzTraP2 26.3.1", "known_error": "In our tests on 28 metals, its plasma frequencies missed the measured ones by 13% in the median and were mostly too high, most of all in the magnets Fe and FeSn, at 1.7 and 2.6 times the measured."}, "notes": ["BoltzTraP2 interpolated the bands from 45 irreducible k-points. The sums over the Fermi surface are at 300 K, without spin–orbit coupling. The plasma frequency is Drude's, unscreened. All electrons are taken to have one mean free path λ, which isn't calculated. Correlations that make electrons heavier are left out."], "values": {"plasma_frequency_eV": 2.52, "rms_fermi_velocity_1e5_m_per_s": 2.43, "resistivity_times_mean_free_path_1e-16_ohm_m2": 20.2}, "structure": {"origin_choice": 2, "cell": {"a": 9.427}, "sites": [["Cu", "8a", 0.125, 0.125, 0.125], ["Co", "16d", 0.5, 0.5, 0.5], ["S", "32e", 0.2621, 0.2621, 0.2621]], "relaxed_in": "r²SCAN", "starting_structure": "a measured one from the Crystallography Open Database"}, "ground_state": {"method": "r²SCAN", "program": "dft", "energy_above_hull_meV_per_atom": 0, "magnetic_order": "none"}, "run_times": {"this_property": ["r²SCAN single point with band energies, 2 runs (14 atoms, 6×6×6 k-mesh): 12 s (bands at 20 k-points) and 17 s (bands at 45 k-points) on 4 vCPUs (AMD EPYC).", "r²SCAN single point with band energies (14 atoms, 6×6×6 k-mesh, bands at 320 k-points): 20 s on 16 vCPUs (AMD EPYC).", "BoltzTraP2, band interpolation and Boltzmann transport, 2 runs (14 atoms): 2 s (5 bands, 20 irreducible k-points) and 2 s (6 bands, 45 irreducible k-points) on 4 vCPUs (AMD EPYC).", "Together these used 7.5 vCPU-minutes."]}}